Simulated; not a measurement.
{"formula": "YMg30CrO32", "space_group": "P4/mmm", "property": "orbital make-up of the electronic states", "method": {"name": "r²SCAN+U (U = 1 eV on Cr), with Löwdin's projections of the states", "program": "our DFT code", "known_error": "In our tests on eleven compounds of Cr to Ni, VASP's U, which acts on other orbitals than our DFT code's, gave the d states 1 to 9 points more of the valence edge, in one made the lowest empty state another band's, and moved the d states' centre up by up to 0.4 eV and the anion's p down by up to 0.6 in the five where those were compared, while another choice of orbitals often changes a share by 10 to 60% of itself."}, "notes": ["Our DFT code projects the states on free atoms' orbitals, made orthogonal by Löwdin's method, and our own script averages over energy, so counts and shares are approximate.", "A shell's centre is the mean energy of the middle 80% of its filled states, over all its element's atoms, and its marks are the means around their 10% and 90% points. Its count includes its share of the bonds, so a formally empty shell has one too.", "What a shell has below the lowest energy that is counted, as in the 2s bands of N, O and F, is left out, so its count can be short.", "Energies are from the Fermi level, and states are counted down to −12 eV. A shell may have gaps between its marks, so its centre is a mean and needn't be a level. Weight in a distant band can pull a mark far out, and the centre too.", "The U lowers the filled states of the shell that it acts on and raises the empty ones, so these figures depend on its size.", "Densities of states are of both spins, and are converged to about 5%, except beside narrow peaks and in dips. Those at the Fermi level are averaged over about 0.1 eV, so beside a steep edge they take in its tail.", "The rest of the states lies in shells that aren't named, such as most elements' outer s, or in no orbital, as between the atoms. Most metals' empty p shells aren't projected on, so their neighbours' counts and shares take in part of that weight.", "The d shell of Y is wide enough to take in part of the neighbours' states, so its weight in the filled states and at the Fermi level can be too high.", "The remaining notes are on the crystal's structure and ground state.", "r²SCAN+U can choose the wrong magnetic order, or give one to a crystal that really has none."], "caution": "The crystal's structure or ground state is in some doubt; see the notes after the results.", "values": {"filled_shells": {"Y 4d": {"electrons_per_atom": 1.4, "centre_eV": -8.53, "lower_mark_eV": -9.8, "upper_mark_eV": -6.9}, "Cr 3d": {"electrons_per_atom": 5.1, "centre_eV": -1.4, "lower_mark_eV": -6.1, "upper_mark_eV": 0.0}, "O 2p": {"electrons_per_atom": 5.5, "centre_eV": -7.29, "lower_mark_eV": -9.2, "upper_mark_eV": -6.0}}, "states_at_the_fermi_level_per_eV_per_atom": null, "mean_states_per_eV_per_atom_in_ranges_from_the_fermi_level": {"−1.5 to 0 eV": 0.042, "−0.3 to 0 eV": 0.1, "0 to 0.3 eV": 0.009, "0 to 1.5 eV": 0.079}, "shares_at_the_fermi_level_percent": {"Cr 3d": 79, "O 2p": 13, "the rest": 9}, "states_at_the_fermi_level_per_eV_per_atom_of_its_element": null}, "structure": {"cell": {"a": 8.507, "c": 8.506}, "sites": [["Y", "1a", 0, 0, 0], ["Mg", "1b", 0, 0, 0.5], ["Mg", "1d", 0.5, 0.5, 0.5], ["Mg", "2e", 0, 0.5, 0.5], ["Mg", "2f", 0, 0.5, 0], ["Mg", "4j", 0.258, 0.258, 0], ["Mg", "4k", 0.2516, 0.2516, 0.5], ["Mg", "8s", 0.2573, 0, 0.256], ["Mg", "8t", 0.2522, 0.5, 0.2502], ["Cr", "1c", 0.5, 0.5, 0], ["O", "2g", 0, 0, 0.2596], ["O", "2h", 0.5, 0.5, 0.2674], ["O", "4i", 0, 0.5, 0.2543], ["O", "4l", 0.2576, 0, 0], ["O", "4m", 0.2502, 0, 0.5], ["O", "4n", 0.2344, 0.5, 0], ["O", "4o", 0.2472, 0.5, 0.5], ["O", "8r", 0.2494, 0.2494, 0.2497]], "relaxed_in": "r²SCAN+U (U = 1 eV on Cr)", "starting_structure": "a calculated one from the Materials Project"}, "ground_state": {"method": "r²SCAN+U", "program": "our DFT code", "energy_above_hull_meV_per_atom": 81, "magnetic_order": "ferromagnetic", "kind_of_order_is_decided_in_this_method": false}, "notes_on_the_results": {"notes": ["No value is given for the states at the Fermi level, since the states vary too steeply with energy there for an average to describe them.", "Within 1.5 eV of the Fermi level the density of states, per eV and atom and averaged over about 0.1 eV, is highest (0.40) at +1.35 eV. Unaveraged, it is under 0.002, as in a gap or a very light band, from about −1.44 to −0.14 eV.", "The remaining notes are on the crystal's structure and ground state.", "The lowest calculated mixture of competing phases rests on the fitted energy of Cr, with which that metal's compounds are usually off by 0.1 eV for each of its atoms, and seldom by over 0.3. Alloys and other metal-rich compounds of Cr are left out in r²SCAN+U, and one of them might lower the mixture.", "The magnetic order is undecided, since the lowest states are too close to rank with confidence. The spins lie 8.5 Å or more apart and hardly couple, so they would be paramagnetic at all but the lowest temperatures.", "The electrons with a U may settle in several states, and this is the lowest that a search found in this cell.", "The ground state's Fermi level lies above a gap of about 1.3 eV, with 2 electrons between them for every 64 atoms.", "The crystal comes out as a metal with its U, which suits insulators: a U favours moments, and an order of charges or orbitals that would open a gap can be missed."]}, "run_times": {"this_property": ["Our DFT code, r²SCAN+U single point with density of states (64 atoms, 4×4×4 k-mesh, 8×8×8 k-mesh for the density of states, spin-polarised): 9.8 min on 16 vCPUs (Intel Xeon)."]}}